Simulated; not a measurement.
{"formula": "Ba2FeTeO6", "space_group": "C2/m", "property": "infrared spectrum", "method": {"name": "r²SCAN+U (U = 2.5 eV on Fe), from the harmonic vibrations at Γ and the Born charges, with those charges from Berry phases, and with the electronic permittivity in HSE06", "program": "dft", "known_error": "In our tests of r²SCAN on 200 measured infrared and Raman lines of 41 crystals, half of the frequencies were within 1.6% and nine in ten within 7%, soft ones worst, but no intensity was compared with a measurement; none of those tests was on a magnet."}, "notes": ["By symmetry, the optical modes are 16Ag + 11Bg, seen in Raman spectra alone; and 12Au + 18Bu, seen in infrared spectra alone.", "Only a few kinds of bond are examined in naming a mode's motion, so it may also stretch others.", "The magnetic order has less symmetry than the atoms, and the modes are averaged over its domains, so any splitting that it causes is left out.", "The lines are at their harmonic, transverse frequencies, and a negative one is imaginary. Stability away from Γ wasn't calculated. Intensities are areas, averaged over directions and for a mole of the formula as it's written. A relative one has the largest as 100, and is null where symmetry forbids the line. Brackets give the direction of the field that is absorbed. Only the main shares of the kinetic energy are given.", "The values leave out spin–orbit coupling.", "The remaining notes are on the crystal's structure and ground state.", "In our tests on oxides, the gap in r²SCAN with a U missed measured ones by 0.5 eV on average, and was about as often too wide as too narrow.", "r²SCAN+U can choose the wrong magnetic order, or give one to a crystal that really has none.", "With a U, an order of the d orbitals can distort a crystal far more than it really does."], "caution": "Some of these results are doubtful; see the notes after them.", "structure": {"cell": {"a": 10.162, "b": 5.891, "c": 10.12, "beta": 108.84}, "sites": [["Ba", "4i", 0.1277, 0, 0.386], ["Ba", "4i", 0.2867, 0, 0.8457], ["Fe", "4i", 0.4003, 0, 0.2103], ["Te", "2a", 0, 0, 0], ["Te", "2d", 0, 0.5, 0.5], ["O", "4i", 0.1833, 0, 0.1348], ["O", "4i", 0.3867, 0, 0.6218], ["O", "8j", 0.0557, 0.2316, 0.893], ["O", "8j", 0.1158, 0.2713, 0.6197]], "relaxed_in": "r²SCAN+U (U = 2.5 eV on Fe)", "starting_structure": "a calculated one from the Alexandria database"}, "values": {"infrared_active_lines": 30, "strongest_line_cm-1": null, "as_calculated_for_the_unstable_structure": {"strongest_line_cm-1": 552, "its_intensity_km_per_mol": 816, "total_intensity_km_per_mol": 7249, "highest_polar_longitudinal_frequency_cm-1": 740, "lines": [{"frequency_cm-1": -90, "symmetry": "Bg", "relative_intensity": null, "raman_active": true, "kinetic_energy": "O 76%, Fe 21%"}, {"frequency_cm-1": -88, "symmetry": "Au (∥ b)", "relative_intensity": 34, "raman_active": false, "kinetic_energy": "O 51%, Te 29%"}, {"frequency_cm-1": 26, "symmetry": "Bg", "relative_intensity": null, "raman_active": true, "kinetic_energy": "O 95%"}, {"frequency_cm-1": 60, "symmetry": "Ag", "relative_intensity": null, "raman_active": true, "kinetic_energy": "Ba 49%, O 41%"}, {"frequency_cm-1": 74, "symmetry": "Bu (⊥ b)", "relative_intensity": 1, "raman_active": false, "kinetic_energy": "Ba 66%, Te 19%"}, {"frequency_cm-1": 78, "symmetry": "Bg", "relative_intensity": null, "raman_active": true, "kinetic_energy": "O 74%"}, {"frequency_cm-1": 83, "symmetry": "Ag", "relative_intensity": null, "raman_active": true, "kinetic_energy": "Ba 95%"}, {"frequency_cm-1": 89, "symmetry": "Bu (⊥ b)", "relative_intensity": 25, "raman_active": false, "kinetic_energy": "Ba 61%, Te 17%, O 16%"}, {"frequency_cm-1": 94, "symmetry": "Ag", "relative_intensity": null, "raman_active": true, "kinetic_energy": "Ba 88%"}, {"frequency_cm-1": 95, "symmetry": "Bg", "relative_intensity": null, "raman_active": true, "kinetic_energy": "Ba 83%, O 16%"}, {"frequency_cm-1": 101, "symmetry": "Bu (⊥ b)", "relative_intensity": 5, "raman_active": false, "kinetic_energy": "Ba 86%"}, {"frequency_cm-1": 111, "symmetry": "Ag", "relative_intensity": null, "raman_active": true, "kinetic_energy": "Ba 91%"}, {"frequency_cm-1": 111, "symmetry": "Au (∥ b)", "relative_intensity": 15, "raman_active": false, "kinetic_energy": "Ba 83%"}, {"frequency_cm-1": 114, "symmetry": "Bg", "relative_intensity": null, "raman_active": true, "kinetic_energy": "Ba 93%"}, {"frequency_cm-1": 117, "symmetry": "Au (∥ b)", "relative_intensity": 16, "raman_active": false, "kinetic_energy": "Ba 48%, Te 18%, Fe 18%"}, {"frequency_cm-1": 119, "symmetry": "Bu (⊥ b)", "relative_intensity": 22, "raman_active": false, "kinetic_energy": "Ba 48%, Te 23%, O 22%"}, {"frequency_cm-1": 129, "symmetry": "Ag", "relative_intensity": null, "raman_active": true, "kinetic_energy": "Ba 65%, O 32%"}, {"frequency_cm-1": 131, "symmetry": "Bu (⊥ b)", "relative_intensity": 20, "raman_active": false, "kinetic_energy": "Te 38%, Ba 34%, O 28%"}, {"frequency_cm-1": 143, "symmetry": "Bg", "relative_intensity": null, "raman_active": true, "kinetic_energy": "O 97%"}, {"frequency_cm-1": 150, "symmetry": "Bu (⊥ b)", "relative_intensity": 25, "raman_active": false, "kinetic_energy": "Fe 36%, Te 31%, O 29%"}, {"frequency_cm-1": 157, "symmetry": "Au (∥ b)", "relative_intensity": 64, "raman_active": false, "kinetic_energy": "Fe 41%, O 28%, Te 27%"}, {"frequency_cm-1": 166, "symmetry": "Ag", "relative_intensity": null, "raman_active": true, "kinetic_energy": "O 91%"}, {"frequency_cm-1": 199, "symmetry": "Bu (⊥ b)", "relative_intensity": 11, "raman_active": false, "kinetic_energy": "Fe 46%, O 29%, Te 25%"}, {"frequency_cm-1": 204, "symmetry": "Ag", "relative_intensity": null, "raman_active": true, "kinetic_energy": "Fe 77%, O 20%", "motion": "stretches Fe–O"}, {"frequency_cm-1": 222, "symmetry": "Bg", "relative_intensity": null, "raman_active": true, "kinetic_energy": "Fe 62%, O 37%", "motion": "stretches Fe–O"}, {"frequency_cm-1": 223, "symmetry": "Au (∥ b)", "relative_intensity": 0, "raman_active": false, "kinetic_energy": "O 90%"}, {"frequency_cm-1": 232, "symmetry": "Au (∥ b)", "relative_intensity": 0, "raman_active": false, "kinetic_energy": "O 99%"}, {"frequency_cm-1": 236, "symmetry": "Ag", "relative_intensity": null, "raman_active": true, "kinetic_energy": "Fe 92%"}, {"frequency_cm-1": 236, "symmetry": "Bu (⊥ b)", "relative_intensity": 67, "raman_active": false, "kinetic_energy": "Fe 48%, O 33%, Te 20%", "motion": "stretches Fe–O"}, {"frequency_cm-1": 251, "symmetry": "Au (∥ b)", "relative_intensity": 0, "raman_active": false, "kinetic_energy": "O 100%"}, {"frequency_cm-1": 290, "symmetry": "Bu (⊥ b)", "relative_intensity": 3, "raman_active": false, "kinetic_energy": "O 82%"}, {"frequency_cm-1": 290, "symmetry": "Au (∥ b)", "relative_intensity": 8, "raman_active": false, "kinetic_energy": "O 82%"}, {"frequency_cm-1": 310, "symmetry": "Bu (⊥ b)", "relative_intensity": 2, "raman_active": false, "kinetic_energy": "O 98%"}, {"frequency_cm-1": 344, "symmetry": "Bu (⊥ b)", "relative_intensity": 48, "raman_active": false, "kinetic_energy": "O 49%, Te 45%"}, {"frequency_cm-1": 350, "symmetry": "Au (∥ b)", "relative_intensity": 60, "raman_active": false, "kinetic_energy": "O 52%, Te 44%"}, {"frequency_cm-1": 361, "symmetry": "Bg", "relative_intensity": null, "raman_active": true, "kinetic_energy": "O 99%"}, {"frequency_cm-1": 367, "symmetry": "Ag", "relative_intensity": null, "raman_active": true, "kinetic_energy": "O 100%"}, {"frequency_cm-1": 369, "symmetry": "Bg", "relative_intensity": null, "raman_active": true, "kinetic_energy": "O 99%"}, {"frequency_cm-1": 370, "symmetry": "Bu (⊥ b)", "relative_intensity": 82, "raman_active": false, "kinetic_energy": "O 49%, Te 42%"}, {"frequency_cm-1": 384, "symmetry": "Bu (⊥ b)", "relative_intensity": 41, "raman_active": false, "kinetic_energy": "O 71%, Te 25%"}, {"frequency_cm-1": 386, "symmetry": "Au (∥ b)", "relative_intensity": 30, "raman_active": false, "kinetic_energy": "O 71%, Te 25%"}, {"frequency_cm-1": 392, "symmetry": "Ag", "relative_intensity": null, "raman_active": true, "kinetic_energy": "O 100%"}, {"frequency_cm-1": 399, "symmetry": "Ag", "relative_intensity": null, "raman_active": true, "kinetic_energy": "O 98%"}, {"frequency_cm-1": 440, "symmetry": "Bu (⊥ b)", "relative_intensity": 15, "raman_active": false, "kinetic_energy": "O 87%"}, {"frequency_cm-1": 459, "symmetry": "Ag", "relative_intensity": null, "raman_active": true, "kinetic_energy": "O 97%", "motion": "stretches Fe–O"}, {"frequency_cm-1": 512, "symmetry": "Bg", "relative_intensity": null, "raman_active": true, "kinetic_energy": "O 100%", "motion": "stretches Te–O and Fe–O"}, {"frequency_cm-1": 552, "symmetry": "Au (∥ b)", "relative_intensity": 100, "raman_active": false, "kinetic_energy": "O 94%", "motion": "stretches Te–O and Fe–O"}, {"frequency_cm-1": 559, "symmetry": "Ag", "relative_intensity": null, "raman_active": true, "kinetic_energy": "O 99%", "motion": "stretches Te–O"}, {"frequency_cm-1": 568, "symmetry": "Bg", "relative_intensity": null, "raman_active": true, "kinetic_energy": "O 100%", "motion": "stretches Te–O"}, {"frequency_cm-1": 595, "symmetry": "Bu (⊥ b)", "relative_intensity": 54, "raman_active": false, "kinetic_energy": "O 87%", "motion": "stretches Te–O"}, {"frequency_cm-1": 602, "symmetry": "Ag", "relative_intensity": null, "raman_active": true, "kinetic_energy": "O 100%", "motion": "stretches Te–O and Fe–O"}, {"frequency_cm-1": 603, "symmetry": "Au (∥ b)", "relative_intensity": 18, "raman_active": false, "kinetic_energy": "O 86%", "motion": "stretches Te–O"}, {"frequency_cm-1": 636, "symmetry": "Bu (⊥ b)", "relative_intensity": 47, "raman_active": false, "kinetic_energy": "O 91%", "motion": "stretches Te–O and Fe–O"}, {"frequency_cm-1": 646, "symmetry": "Bu (⊥ b)", "relative_intensity": 65, "raman_active": false, "kinetic_energy": "O 89%", "motion": "stretches Te–O"}, {"frequency_cm-1": 670, "symmetry": "Ag", "relative_intensity": null, "raman_active": true, "kinetic_energy": "O 100%", "motion": "stretches Te–O"}, {"frequency_cm-1": 714, "symmetry": "Ag", "relative_intensity": null, "raman_active": true, "kinetic_energy": "O 99%", "motion": "stretches Te–O and Fe–O"}, {"frequency_cm-1": 720, "symmetry": "Bu (⊥ b)", "relative_intensity": 11, "raman_active": false, "kinetic_energy": "O 89%", "motion": "stretches Te–O"}]}}, "ground_state": {"method": "r²SCAN+U", "program": "dft", "energy_above_hull_meV_per_atom": 37, "magnetic_order": "antiferromagnetic"}, "notes_on_the_results": {"notes": ["The field's k-mesh was a little too coarse. So HSE06's response is corrected by half of the change that PBEsol+U shows from that mesh to a converged one, since HSE06's electronic permittivity changed by about that share in our tests. Uncorrected, the mean electronic permittivity is 3.92. In our tests HSE06's electronic permittivity was 5% below the measured one in MnO, and 7 to 25% below PBEsol+U's in four oxides.", "The second strongest line, at 370 cm⁻¹, is 82% as strong as the strongest, so a small error could make them change places. No line or strength counts as a value, since the structure is unstable.", "The Born charges, as means over directions and each element's atoms, are 2.79 for Ba, 2.62 for Fe, 5.21 for Te and −2.23 for O. A line's dipole needn't follow from the mean Born charges, since their principal values run from 2.12 to 3.11 for Fe and from −3.74 to −1.67 for O.", "An imaginary frequency means that in r²SCAN+U the crystal would distort along that vibration. Moving the atoms along the vibration at 90i cm⁻¹ would lower the space group to P-1.", "The remaining notes are on the crystal's structure and ground state.", "The crystal's relaxation began in space group R-3m with 20 atoms in the primitive cell, and didn't keep that symmetry."]}, "run_times": {"this_property": ["r²SCAN+U finite-difference Γ-point phonons with their ground state (40 atoms, 36 k-points, spin-polarised): 68 min on 16 vCPUs (Intel Xeon).", "r²SCAN+U single point with Berry-phase polarisation, 61 runs (40 atoms, 45 k-points, spin-polarised): 48 s to 3.0 min each on 16 vCPUs, summing to 2.0 h.", "HSE06 single point (40 atoms, 12 k-points, spin-polarised): 20 min on 16 vCPUs (AMD EPYC).", "HSE06 DFPT permittivity and Born charges with their ground state (40 atoms, 12 k-points, spin-polarised): 91 min on 32 vCPUs (AMD EPYC).", "PBEsol+U single point, 3 runs (40 atoms, spin-polarised): from 17 s (16 k-points) to 41 s (84 k-points) on 16 vCPUs, summing to 80 s.", "PBEsol+U search for the lowest filling of the orbitals (40 atoms, 6 k-points, spin-polarised, light settings): 2.0 min on 4 vCPUs (AMD EPYC).", "PBEsol+U single point with band energies, 2 runs (40 atoms, 84 k-points, spin-polarised): 46 s (bands at 14 k-points) and 1.8 min (bands at 75 k-points) on 16 vCPUs (Intel Xeon).", "PBEsol+U DFPT permittivity and Born charges with their ground state (40 atoms, 12 k-points, spin-polarised): 18 min on 16 vCPUs (Intel Xeon).", "PBEsol+U DFPT permittivity and Born charges with their ground state (40 atoms, 36 k-points, 96-point k-mesh for the field's response in a reduced basis, spin-polarised): 19 min on 32 vCPUs (Intel Xeon).", "Together these used 120 vCPU-hours."]}}